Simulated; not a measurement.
{"formula": "MgHf2Rh4Sn", "space_group": "R-3m", "property": "orbital make-up of the electronic states", "method": {"name": "r²SCAN, with Löwdin's projections of the states", "program": "our DFT code", "known_error": "In our tests on 61 crystals, our DFT code and VASP agreed within 0.05 eV on a centre and 1 point on a share nine times in ten, but another choice of orbitals often changes a share by 10 to 60% of itself, and typically moves a centre by 0.1 eV, or by 0.3 for an early metal's d and 0.7 for a metal's p."}, "notes": ["Our DFT code projects the states on free atoms' orbitals, made orthogonal by Löwdin's method, and our own script averages over energy, so counts and shares are approximate.", "A shell's centre is the mean energy of the middle 80% of its filled states, over all its element's atoms, and its marks are the means around their 10% and 90% points. Its count includes its share of the bonds, so a formally empty shell has one too.", "Energies are from the Fermi level, and states are counted down to −12 eV, or −17 for Hf 5d, Sn 5s and Sn 5p. A shell may have gaps between its marks, so its centre is a mean and needn't be a level. Weight in a distant band can pull a mark far out, and the centre too.", "Densities of states are of both spins, and are converged to about 5%, except beside narrow peaks and in dips. Those at the Fermi level are averaged over about 0.1 eV, so beside a steep edge they take in its tail.", "The rest of the states lies in shells that aren't named, such as most elements' outer s, or in no orbital, as between the atoms. Most metals' empty p shells aren't projected on, so their neighbours' counts and shares take in part of that weight.", "These states are calculated without spin–orbit coupling, which would split Hf 5d and Sn 5p."], "caution": "The crystal's structure or ground state is in some doubt; see the notes after the results.", "structure": {"cell": {"a": 4.519, "c": 22.198}, "sites": [["Mg", "3a", 0, 0, 0], ["Hf", "6c", 0, 0, 0.2517], ["Rh", "6c", 0, 0, 0.1238], ["Rh", "6c", 0, 0, 0.3741], ["Sn", "3b", 0, 0, 0.5]], "relaxed_in": "r²SCAN", "starting_structure": "a calculated one from the Alexandria database"}, "values": {"filled_shells": {"Hf 5d": {"electrons_per_atom": 2.9, "centre_eV": -3.35, "lower_mark_eV": -5.6, "upper_mark_eV": -1.0}, "Rh 4d": {"electrons_per_atom": 8.4, "centre_eV": -3.14, "lower_mark_eV": -4.7, "upper_mark_eV": -1.7}, "Sn 5s": {"electrons_per_atom": 1.3, "centre_eV": -8.91, "lower_mark_eV": -10.1, "upper_mark_eV": -3.3}, "Sn 5p": {"electrons_per_atom": 2.9, "centre_eV": -4.23, "lower_mark_eV": -6.3, "upper_mark_eV": -0.9}}, "states_at_the_fermi_level_per_eV_per_atom": 0.63, "mean_states_per_eV_per_atom_in_ranges_from_the_fermi_level": {"−1.5 to 0 eV": 0.35, "−0.3 to 0 eV": 0.61, "0 to 0.3 eV": 0.67, "0 to 1.5 eV": 0.56}, "shares_at_the_fermi_level_percent": {"Rh 4d": 59, "Hf 5d": 17, "Sn 5p": 10, "the rest": 13}, "states_at_the_fermi_level_per_eV_per_atom_of_its_element": {"Hf 5d": 0.44, "Rh 4d": 0.75, "Sn 5s": 0.017, "Sn 5p": 0.53}}, "ground_state": {"method": "r²SCAN", "program": "our DFT code", "energy_above_hull_meV_per_atom": 22, "magnetic_order": "ferromagnetic", "kind_of_order_is_decided_in_this_method": false}, "notes_on_the_results": {"notes": ["Within 1.5 eV of the Fermi level the density of states, per eV and atom and averaged over about 0.1 eV, is highest (0.73) at +0.90 eV. Within 1.5 eV of the Fermi level it is lowest (0.079) at −0.70 eV.", "The remaining notes are on the crystal's structure and ground state.", "The magnetic order is undecided, since the lowest states are too close to rank with confidence. DFT often gives a metal weak moments that the real one lacks, so this one's may not be real.", "The moments vanish in a run with spin–orbit coupling, so the magnetic order that is given may exist only without it."]}, "run_times": {"this_property": ["Our DFT code, r²SCAN single point with density of states (8 atoms, 9×9×9 k-mesh, 17×17×17 k-mesh for the density of states, spin-polarised): 70 s on 16 vCPUs (AMD EPYC)."]}}